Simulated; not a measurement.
{"formula": "FeTiO3", "space_group": "R-3", "property": "relaxed structure and ground state", "method": {"name": "PBEsol", "program": "dft", "in_general": "The crystal is relaxed with density functional theory in a plane-wave PAW code, using PBEsol, a GGA functional, with spin. DFT starts from a learned potential's guess (PET-MAD or PET-OMat) where that lies near the starting structure, and from the starting structure too where the guess goes far. A few collinear magnetic orders are tried wherever a moment survives, and the relaxation keeps the starting symmetry unless such an order lowers it. All this is at 0 K, for perfectly ordered crystals, without zero-point energy, spin–orbit coupling, a Hubbard U or long-range dispersion forces.", "caveats": ["The ground state's runs didn't search the filling of the open d or f shell, so a state of lower energy, perhaps with a gap, may have been missed."]}, "caution": "Some of these results are doubtful; see the notes after them.", "structure": {"cell": {"a": 5.02, "c": 13.86}, "sites": [["Fe", "6c", 0, 0, 0.149], ["Ti", "6c", 0, 0, 0.3516], ["O", "18f", 0.0172, 0.3637, 0.9199]], "relaxed_in": "PBEsol", "starting_structure": "a measured one from the Crystallography Open Database", "before_relaxation": {"space_group": "R-3", "cell": {"a": 5.088, "c": 14.091}, "sites": [["Fe", "6c", 0, 0, 0.1446], ["Ti", "6c", 0, 0, 0.3536], ["O", "18f", 0.0162, 0.373, 0.9217]]}}, "values": {"volume_Å3_per_atom": 10.08, "density_g_per_cm3": 5.0, "formation_energy_eV_per_atom": -2.26, "band_gap_eV": 0.0, "magnetic_order": "ferromagnetic", "net_spin_moment_μB_per_formula_unit": 4.0, "largest_atomic_spin_moment_μB": 3.32}, "measured": ["Measured at an unlisted temperature: a = 5.088 Å and c = 14.091 Å (Yamanaka et al., Physics and Chemistry of Minerals, 2007; COD 9010912). The relaxed volume is 4.2% smaller. In the measured cell, the relaxed fractional coordinates put every atom within 0.07 Å of its measured place."], "notes_on_the_results": {"notes": ["Relaxed FeTiO₃: space group R-3, 10 atoms in the primitive cell, 10.08 Å³ per atom, 5.00 g/cm³", "Neighbours: Fe has 6 O (3 at 2.02 and 3 at 2.12 Å) [FeO₆ octahedron, angles 79 to 100°]. Ti has 6 O (3 at 1.89 and 3 at 2.07 Å) [TiO₆ octahedron, angles 81 to 101°]. O has 2 Ti at 1.89 and 2.07 Å and 2 Fe at 2.02 and 2.12 Å. The shortest Fe–Ti distance is 2.81 Å, Fe–Fe 2.94 Å and Ti–Ti 2.94 Å.", "Formation energy: −2.260 eV per atom, from hcp Fe (space group P6_3/mmc, antiferromagnetic in PBEsol, unlike the real metal; PBEsol puts this form 37 meV per atom lower than bcc Fe), ω-Ti (space group P6/mmm; PBEsol puts this form 14 meV per atom lower than hcp Ti) and O₂ molecules.", "Magnetism: ferromagnetic, with a net moment of 4.00 μB per formula unit (μ₀M = 0.925 T). The moments within atomic spheres, whose radii are about 0.4 of each atom's shortest bond and so grow with it, are Fe 3.32, O 0.10 μB.", "This is the lowest state found from 14 collinear starts. On the structure relaxed from parallel spins, rougher runs with fewer k-points give the states these energies in meV per Fe, by the share of Fe–Fe pairs that are opposed: parallel, 0; none at 2.94 Å and half at 4.13 Å, +16.4; none at 2.94 Å and all at 4.13 Å, +36; 1/3 at 2.94 Å and all at 4.13 Å, +66; all at 2.94 Å and all at 4.13 Å, +238. With each relaxed and with the full k-points, the best other state of short period lies 35 meV per Fe higher. An order that turns over less often, as with two layers up and two down, or unevenly, as with one spin in four, lies closer to parallel spins, at +15.2 meV per Fe with the full k-points, but isn't counted as the best other state. The list leaves out further states, from +66 up.", "The Fe ions lie on a symmetry axis with their d level partly filled. Uniform strains that split it led to no clearly lower state, but no run started from a Jahn–Teller distortion that alternates from ion to ion. So PBEsol could have missed a gap that needs such a distortion, or an order of the orbitals or charges.", "Band gap (PBEsol): none, so it is a metal. The density of states at the Fermi level, averaged over about 0.1 eV, is 0.43 per eV per atom. Its spin polarisation is 100%, in favour of the minority spin. It is a half-metal: the majority spin has a gap of 1.69 eV, with the Fermi level 0.83 eV above the gap's lower edge."]}, "run_times": {"this_calculation": ["PBEsol single point, 12 runs: from 3 s (10 atoms, 6×6×6 k-mesh, light settings) to 24 s (10 atoms, 5×5×5 k-mesh, spin-polarised, light settings) on 4 vCPUs (AMD EPYC), summing to 2.0 min.", "PBEsol single point, 10 runs (spin-polarised): from 5 s (20 atoms, 108 k-points, light settings) to 27 s (40 atoms, 256 k-points) on 16 vCPUs (AMD EPYC), summing to 92 s.", "PBEsol relaxation, 5 runs: from 13 s (10 atoms, 432 k-points, 8 steps) to 2.4 min (40 atoms, 121 k-points, spin-polarised, 6 steps) on 16 vCPUs, summing to 6.4 min.", "PBEsol relaxation (10 atoms, 6×6×6 k-mesh, 2 steps): 4 s on 4 vCPUs (AMD EPYC).", "PBEsol single point with band energies, 3 runs (10 atoms, 1,024 k-points, spin-polarised): from 8 s (bands at 15 k-points) to 28 s (bands at 391 k-points) on 16 vCPUs, summing to 48 s.", "Together these used 2.5 vCPU-hours."]}}